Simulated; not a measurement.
{"formula": "Ba2Ag", "space_group": "C2/m", "property": "electron–phonon coupling and superconductivity", "method": {"name": "An attempt at harmonic phonons and their coupling to the electrons by linear response in r²SCAN, without spin–orbit coupling, and then at the isotropic Eliashberg equations, with an assumed μ* of 0.13, the conventional value (arXiv:cond-mat/9604124), which we take at the phonons' root mean square energy", "program": "dft", "known_error": "In our tests on 39 superconductors it gave 0.3 to 5.5 times the measured transition temperature, and typically 1.3 times, on 20 its λ was typically 1.5 times the value inferred from experiment, and a few metals that hardly superconduct, or don't, got transitions of up to 12 K."}, "notes": ["The DFT code relaxed the crystal again in r²SCAN, where its volume is 0.3% larger and its cell's proportions change by 5%. Linear response gave its harmonic phonons and their coupling to the electrons, on a mesh that stands for a supercell 12 Å wide. The electrons' smearing of 0.4 eV, with which the phonons were calculated, can hide a weak charge-density wave. For the sums over the Fermi surface, the phonons and their coupling were interpolated onto a much denser mesh."], "caution": "Some of these results are doubtful; see the notes after them.", "structure": {"cell": {"a": 15.395, "b": 4.535, "c": 10.179, "beta": 128.55}, "sites": [["Ba", "4i", 0.0872, 0, 0.3988], ["Ba", "4i", 0.3314, 0, 0.9252], ["Ag", "4i", 0.39, 0, 0.3251]], "relaxed_in": "r²SCAN", "starting_structure": "a calculated one from the Alexandria database"}, "values": {"electron_phonon_coupling_lambda": null, "superconducting_temperature_K": null}, "ground_state": {"method": "r²SCAN", "program": "dft", "energy_above_hull_meV_per_atom": 3, "magnetic_order": "ferromagnetic", "kind_of_order_is_decided_in_this_method": false}, "notes_on_the_results": {"notes": ["No value is given. The ground state has moments, which a run in PBEsol didn't keep, and this calculation is of the crystal without them.", "The run's numbers follow all the same. They may be far off.", "Coupling: λ = 0.55, with 1.26 states per eV per atom at r²SCAN's Fermi level. The density of states is averaged over much less than 0.1 eV, and a mean over that range differs from it. The phonons that couple have a logarithmic mean of 5.2 meV and a root mean square of 6.2 meV, so λ⟨ω²⟩ = 21 meV². That product goes inversely as the mass of the atoms that move, so it weighs light atoms most, and compares the strength of scattering only between crystals of like masses. The highest phonon is 11.1 meV.", "Phonons under 5.2 meV give half of λ. By wavevector, the 44% of the zone that couples most strongly gives half. The three lowest of the 18 branches give 36%. By the atoms that move, Ba gives 0.39 and Ag gives 0.16.", "Transition: the isotropic Eliashberg equations give 0.61 K with an assumed repulsion of μ* = 0.13 at the phonons' root mean square energy, 0.96 K with 0.10 and 0.35 K with 0.16. McMillan's formula gives 0.68 K, and Allen and Dynes's 0.70 K.", "The anisotropic equations, which let the gap vary over the Fermi surface as it can in a clean crystal, and follow the density of states away from the Fermi level, give 0.72 K. At a quarter of that temperature, the middle 90% of the states at the Fermi level have gaps of 0.076 to 0.140 meV, a spread of 62% of their mean. With a transition under 1 K, that spread is unsure, and isn't among the values.", "The coupling makes the electrons 1 + λ = 1.55 times as heavy, and with that their heat capacity over the temperature is γ = 13.77 mJ/(mol K²) per formula unit. The bands alone give a plasma energy of E = 2.5 eV and a Fermi speed of v = 0.30 × 10⁶ m/s, in the mean over directions. Without defects, the London penetration depth is then ħc√(1 + λ)/E = 97 nm. Mitrović's fit gives a superconducting gap of Δ = 0.0925 meV for the isotropic transition, and so a coherence length of ħv/(πΔ(1 + λ)) = 442 nm.", "With an eighth of the points on the mesh for the Fermi surface, λ comes out within 1%, and the transition within 0.1 K. The full mesh's density of states is within 3% of the converged one. The phonons' own mesh wasn't refined. The phonons were calculated directly at none of the wavevectors that would double the primitive cell, so an instability there could be missed.", "The remaining notes are on the crystal's structure and ground state.", "The magnetic order is undecided, since no order with opposed spins was tried. DFT often gives a metal weak moments that the real one lacks, so this one's may not be real."]}, "run_times": {"this_property": ["r²SCAN single point (6 atoms, 40 k-points): 9 s on 4 vCPUs (Intel Xeon).", "r²SCAN relaxation, 2 runs (6 atoms): 10 s (135 k-points, 5 steps) and 28 s (375 k-points, 4 steps) on 16 vCPUs (Intel Xeon).", "r²SCAN DFPT electron–phonon coupling with its ground state, Boltzmann resistivity and Eliashberg equations (6 atoms, 243 k-points, 9-point q-mesh, 4,608-point fine k- and q-mesh): 23 min on 60 vCPUs (Intel Xeon).", "Together these used 24 vCPU-hours."]}}